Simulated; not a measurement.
{"formula": "La3Si2", "space_group": "P4/mbm", "property": "relaxed structure and ground state", "method": {"name": "r²SCAN", "program": "VASP 6.6.1", "in_general": "The crystal is relaxed with density functional theory in VASP, a plane-wave PAW code, using r²SCAN, a meta-GGA functional, with spin. DFT starts from a learned potential's guess (PET-MAD or PET-OMat) where that lies near the starting structure, and from the starting structure too where the guess goes far. A few collinear magnetic orders are tried wherever a moment survives, and the relaxation keeps the starting symmetry unless such an order lowers it. All this is at 0 K, for perfectly ordered crystals, without zero-point energy, spin–orbit coupling, a Hubbard U or long-range dispersion forces. VASP gives the energies, forces and stresses, and our own optimiser moves the atoms and the cell, with the stress corrected for the finite cutoff."}, "structure": {"cell": {"a": 7.945, "c": 4.474}, "sites": [["La", "2a", 0, 0, 0], ["La", "4h", 0.1761, 0.6761, 0.5], ["Si", "4g", 0.3914, 0.8914, 0]], "relaxed_in": "r²SCAN", "starting_structure": "a calculated one from the Materials Project", "before_relaxation": {"space_group": "P4/mbm", "cell": {"a": 7.956, "c": 4.459}, "sites": [["La", "2a", 0, 0, 0], ["La", "4h", 0.1759, 0.6759, 0.5], ["Si", "4g", 0.391, 0.891, 0]]}}, "values": {"volume_Å3_per_atom": 28.24, "density_g_per_cm3": 5.56, "formation_energy_eV_per_atom": -0.704, "cohesive_energy_eV_per_atom": 4.93, "band_gap_eV": 0.0, "magnetic_order": "ferromagnetic", "net_spin_moment_μB_per_formula_unit": 0.66, "largest_atomic_spin_moment_μB": 0.11}, "notes_on_the_results": {"notes": ["Relaxed La₃Si₂: space group P4/mbm, 10 atoms in the primitive cell, 28.24 Å³ per atom, 5.56 g/cm³", "Neighbours: La1 has 4 Si at 3.23 Å and 8 La at 3.69 Å. La2 has 6 Si (4 at 3.23 and 2 at 3.29 Å) and 5 La (4 at 3.69 and 1 at 3.96 Å). Si has 1 Si at 2.44 Å and 8 La (6 at 3.23 and 2 at 3.29 Å).", "Formation energy: −0.704 eV per atom, from double hcp La (space group P6_3/mmc) and Si (space group Fd-3m).", "Cohesive energy: 4.93 eV per atom, from free atoms. The elements' own are La 3.93, Si 4.67. These all leave out spin–orbit coupling, which usually lowers a free atom's energy more than a bound one's, and so would probably lower the crystal's cohesive energy by up to about 0.05 eV per atom.", "Magnetism: undecided, since a rougher run with opposed spins, which are slight within the atomic spheres, ended near or below parallel spins and wasn't followed up. The results here are for the lowest of the other states, which is ferromagnetic, with a net moment of 0.66 μB per formula unit (μ₀M = 0.054 T). The moments within atomic spheres, whose radii are about 0.4 of each atom's shortest bond and so grow with it, are La1 0.11, La2 0.08 μB. DFT often gives a metal weak moments that the real one lacks, so these may not be real.", "No state is clearly lower than this one, of those found from eight collinear starts. On the structure relaxed from parallel spins, rougher runs with fewer k-points give the states these energies in meV per La: parallel, −3.9; no moments, 0. With each relaxed and with the full k-points, the best other state lies 4.3 meV per La higher. One rougher run, whose opposed spins are slight within the atomic spheres, ended 1.7 meV per La above parallel spins, and isn't counted among the other states. So their lead may be smaller, and none is counted.", "Band gap (r²SCAN): none, so it is a metal. The density of states at the Fermi level, averaged over about 0.1 eV, is 0.81 per eV per atom. Its spin polarisation is 28%, in favour of the majority spin."]}, "run_times": {"this_calculation": ["VASP, r²SCAN single point, 10 runs: from 1.8 min (10 atoms, 80 k-points, light settings) to 67 min (10 atoms, 80 k-points, spin-polarised, light settings) on 4 vCPUs (Intel Xeon), summing to 2.3 h.", "VASP, r²SCAN single point, 2 runs (spin-polarised): 3.6 min (10 atoms, 160 k-points) and 12 min (20 atoms, 54 k-points, light settings) on 16 vCPUs.", "The learned potential PET-OMat, finite-difference Hessian to precondition DFT's relaxation, 2 runs (10 atoms): 7 to 9 s each on 4 vCPUs (AMD EPYC).", "VASP, r²SCAN relaxation (10 atoms, 72 k-points, 4 steps): 7.5 min on 4 vCPUs (Intel Xeon).", "VASP, r²SCAN relaxation (10 atoms, 72 k-points, spin-polarised, 4 steps): 8.1 min on 16 vCPUs (Intel Xeon).", "VASP, r²SCAN single point with band energies (10 atoms, 160 k-points, bands at 54 k-points, spin-polarised): 8.2 min on 16 vCPUs (AMD EPYC).", "Together these used 18 vCPU-hours."]}}